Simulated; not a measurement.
{"formula": "Mn4Pt15Al", "space_group": "P4/mmm", "property": "electric field gradients and quadrupole couplings", "method": {"name": "r²SCAN", "program": "dft", "known_error": "These runs use the DFT code's usual PAW data, as the ground state did."}, "notes": ["The gradients are for atoms at rest. Vzz is the tensor's principal value of largest size. A coupling is the size of eQVzz/h, for the isotope's tabulated quadrupole moment Q (Stone, IAEA, INDC(NDS)-0833, 2021). A site's number counts its element's sites in the structure's order.", "Spin–orbit coupling is left out, which can move the gradients at and beside Pt. In our tests it moved some heavy elements' by next to nothing, and Bi's in Bi₂Se₃ by over half.", "The gradients are those of the magnetic state, whose order, uneven filling of the orbitals or slight distortion can give a site a gradient or an asymmetry that the structure's symmetry forbids. Where it makes a site's atoms differ, the largest is given. An NQR line leaves out the hyperfine field of that order, which would split it.", "The remaining notes are on the crystal's structure and ground state.", "r²SCAN can give a metal moments that are too large, or that the real one lacks, and can choose the wrong order."], "caution": "Some of these results are doubtful; see the notes after them.", "values": {"sites": {"Mn1": {"Vzz_1e21_V_per_m2": -0.03}, "Mn2": {"Vzz_1e21_V_per_m2": 0.0}, "Pt1": {"Vzz_1e21_V_per_m2": -9.18, "asymmetry": 0.0, "Vzz_axis": "along c"}, "Pt2": {"Vzz_1e21_V_per_m2": -2.57, "asymmetry": 0.29, "Vzz_axis": "at right angles to c"}, "Pt3": {"Vzz_1e21_V_per_m2": -4.25, "asymmetry": 0.0, "Vzz_axis": "along c"}, "Pt4": {"Vzz_1e21_V_per_m2": -2.19, "asymmetry": 0.0, "Vzz_axis": "along c"}, "Pt5": {"Vzz_1e21_V_per_m2": -7.68, "asymmetry": 0.13, "Vzz_axis": "at right angles to c"}, "Pt6": {"Vzz_1e21_V_per_m2": -2.64, "asymmetry": 0.32, "Vzz_axis": "at right angles to c"}, "Al": {"Vzz_1e21_V_per_m2": -0.19, "asymmetry": 0.0, "isotope": "27Al", "quadrupole_coupling_size_MHz": 0.682, "highest_NQR_line_MHz": 0.205}}}, "structure": {"cell": {"a": 3.908, "c": 19.505}, "sites": [["Mn", "2g", 0, 0, 0.1994], ["Mn", "2g", 0, 0, 0.3998], ["Pt", "1c", 0.5, 0.5, 0], ["Pt", "2e", 0, 0.5, 0.5], ["Pt", "2h", 0.5, 0.5, 0.1989], ["Pt", "2h", 0.5, 0.5, 0.3999], ["Pt", "4i", 0, 0.5, 0.0985], ["Pt", "4i", 0, 0.5, 0.2996], ["Al", "1a", 0, 0, 0]], "relaxed_in": "r²SCAN", "starting_structure": "a guess, made by putting other elements into another crystal's structure, and relaxing or resizing it with learned potentials"}, "ground_state": {"method": "r²SCAN", "program": "dft", "energy_above_hull_meV_per_atom": 5, "magnetic_order": "ferromagnetic"}, "notes_on_the_results": {"notes": ["At Pt1, a coarser mesh of k-points changes the gradient by 6%.", "At Pt6, a coarser mesh of k-points changes the gradient by 7%.", "By Löwdin's projections in the DFT code, Pt1's d orbitals hold 8.97 electrons, and dxy + dx²−y² − (dxz + dyz)/2 − dz² is +0.05, with z along the axis of Vzz; Pt3's d orbitals hold 9.01 electrons, and dxy + dx²−y² − (dxz + dyz)/2 − dz² is +0.10, with z along the axis of Vzz; Pt5's d orbitals hold 8.99 electrons, and dxy + dx²−y² − (dxz + dyz)/2 − dz² is +0.07, with z along the axis of Vzz. These counts move charge from anions to cations, so they compare only between sites with like neighbours, and to about 0.03 electron. A positive imbalance makes Vzz more positive, but uneven p orbitals, which aren't counted, often outweigh it.", "At Mn2, Vzz is under 0.005 in size, and is counted as zero.", "The gradient at Pt1, Pt2, Pt3, Pt4, Pt5 and Pt6 is what is left of large parts that cancel.", "At Mn1 and Al, a coarser mesh of k-points may change the gradient by up to a quarter, or by 0.04 × 10²¹ V/m² where it is small.", "We haven't compared a gradient at Pt1, Pt2, Pt3, Pt4, Pt5 and Pt6 with measurement, so the known error doesn't cover it.", "At Mn1 the asymmetry comes out as 0.00, and 55Mn's coupling and highest NQR line as 0.275 and 0.082 MHz. Only Vzz is given as a value, and it shows only that the gradient is near zero, since in a metal so small a one may be mostly the k-mesh's noise."]}, "run_times": {"this_property": ["r²SCAN single point with electric field gradients (20 atoms, 676 k-points, spin-polarised): 1.7 min on 16 vCPUs (Intel Xeon).", "r²SCAN single point with electric field gradients on a coarser k-mesh as a check (20 atoms, 324 k-points, spin-polarised): 82 s on 16 vCPUs (Intel Xeon).", "r²SCAN single point (20 atoms, 784 k-points, spin-polarised): 4.8 min on 16 vCPUs (Intel Xeon).", "Together these used 2.1 vCPU-hours."]}}